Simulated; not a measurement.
{"formula": "C8H7KO2S", "space_group": "P2_1/c", "property": "point defect", "of": {"defect": "O vacancy", "site_is_one_of": [["O", "4e", 0.1034, 0.0613, 0.6615], ["O", "4e", 0.2465, 0.0426, 0.3929]]}, "method": {"name": "HSE06 supercell at one k-point, with the atoms held where r²SCAN+rVV10 left them after a search in PBEsol, and corrected for its size", "program": "VASP 6.6.1, with our DFT code for the band gap and the permittivities, and pydefect 0.10.1 for the correction", "known_error": "Seven anion vacancies' levels were 0.5 eV from measured ones on average."}, "notes": ["Charges from +2 to −2 were calculated, in a supercell of 152 atoms whose images lie 10.7 Å apart. There, at one mean-value k-point, away from Γ, VASP relaxed eleven defect structures with PBEsol, and then, with r²SCAN+rVV10, the best at each charge that the defect held. A relaxation stops, often at its first step in the second functional, once it is predicted to gain under 4 meV more in the first or 8 meV in the second, and that gain is counted. One that runs out of steps may have up to 50 meV left. The size correction (after Kumagai and Oba) uses a static permittivity of 3.7 to 4.2 by axis.", "Only the nearest neighbours are listed, so longer bonds may be left out.", "The remaining notes are on the crystal's structure and ground state.", "The gap in r²SCAN+rVV10 is typically 20 to 30% too narrow, by our tests."], "caution": "Some of these results are doubtful; see the notes after them.", "values": {"host_band_gap_eV": 4.31, "stable_charges": [2, 1, 0, -1], "transition_levels": [{"charges": "+2/+1", "above_valence_band_eV": 0.39, "below_conduction_band_eV": 3.92}, {"charges": "+1/0", "above_valence_band_eV": 1.8, "below_conduction_band_eV": 2.51}, {"charges": "0/-1", "above_valence_band_eV": 3.63, "below_conduction_band_eV": 0.68}]}, "structure": {"cell": {"a": 14.976, "b": 6.944, "c": 8.187, "beta": 99.66}, "sites": [["K", "4e", 0.0609, 0.1117, 0.3023], ["H", "4e", 0.2411, 0.1126, 0.1519], ["H", "4e", 0.2604, 0.6414, 0.42], ["H", "4e", 0.3334, 0.5395, 0.7331], ["H", "4e", 0.3361, 0.2119, 0.2863], ["H", "4e", 0.4288, 0.6117, 0.4808], ["H", "4e", 0.4285, 0.0721, 0.4807], ["H", "4e", 0.5116, 0.504, 0.2582], ["C", "4e", 0.1495, 0.5791, 0.1306], ["C", "4e", 0.2508, 0.5606, 0.1667], ["C", "4e", 0.2933, 0.0852, 0.2587], ["C", "4e", 0.2983, 0.5967, 0.3246], ["C", "4e", 0.2979, 0.0017, 0.5421], ["C", "4e", 0.3923, 0.5782, 0.3583], ["C", "4e", 0.3918, 0.0221, 0.5756], ["C", "4e", 0.4385, 0.5195, 0.2335], ["O", "4e", 0.1034, 0.0613, 0.6615], ["O", "4e", 0.2465, 0.0426, 0.3929], ["S", "4e", 0.1057, 0.7093, 0.5422]], "relaxed_in": "r²SCAN+rVV10", "starting_structure": "a measured one from the Crystallography Open Database"}, "ground_state": {"method": "r²SCAN+rVV10", "program": "our DFT code", "energy_above_hull_meV_per_atom": 198, "magnetic_order": "none"}, "notes_on_the_results": {"notes": ["VASP then ran HSE06 on four of the defect's structures and on the perfect cell, with the atoms held. Those are the states that were stable in r²SCAN or might become so, and the hybrid hasn't tested any other charge. The valence-band top is the perfect cell's highest level, moved by r²SCAN's step from its k-point to the true top, and the gap of 4.3 eV is HSE06's by our DFT code.", "As the Fermi level rises through the gap, the defect's charge goes from +2 to +1, then 0, then −1. (+2/+1) lies 0.39 eV above the valence-band top and 3.92 eV below the conduction-band bottom. (+1/0) lies 1.80 eV above the valence-band top and 2.51 eV below the conduction-band bottom. (0/−1) lies 3.63 eV above the valence-band top and 0.68 eV below the conduction-band bottom.", "Counting from the valence-band top, the study from r²SCAN+rVV10's energies, in the same gap, has (+2/+1) at 0.33 eV; (+1/0) at 1.69 eV; (0/−1) at 3.40 eV.", "At a charge of 0, its nearest C (at first 1.24 Å away) moves about 0.05 Å inwards. At a charge of −1, with one unpaired electron and 68% of the atoms' spin on one C, its nearest C (at first 1.24 Å away) moves about 0.2 Å inwards. At a charge of +1, with one unpaired electron and 49% of the atoms' spin on one C and one S, one O atom nearby moves 1.9 Å towards the site, and then has 1 C at 1.24 Å, and one C and one S have formed a bond of 1.78 Å. At a charge of +2, one O atom nearby moves 1.9 Å towards the site, and then has 1 C at 1.22 Å, and one C and one S have formed a bond of 1.82 Å.", "It didn't settle on every site, so a lower one may have been missed.", "In the study in r²SCAN, the last hole at a charge of +2 is bound hardly more deeply, if at all, than one that traps itself in the perfect crystal, which gains 0.34 eV with its self-interaction avoided. So it may belong or pass to the host, and that charge may not be stable. HSE06 often makes so wide a gap too narrow, by a few tenths of an eV or, in the widest, by over 2 eV, so levels may lie further from one edge or both than is given, and one just inside the true gap may be missed.", "The remaining notes are on the crystal's structure and ground state.", "Its volume ends 6% smaller than in the measured structure from which it began. The calculation leaves out thermal and zero-point expansion."]}, "run_times": {"this_property": ["Our DFT code, r²SCAN single point, 2 runs (76 atoms): 9 s (12 k-points) and 20 s (48 k-points) on 16 vCPUs (AMD EPYC).", "Our DFT code, r²SCAN single point with band energies, 4 runs (76 atoms): from 10 s (24 k-points, bands at 4 k-points) to 27 s (12 k-points, bands at 44 k-points) on 16 vCPUs, summing to 70 s.", "Our DFT code, HSE06 single point with band energies (76 atoms, 9 k-points, bands at 4 k-points): 2.1 min on 32 vCPUs (AMD EPYC).", "Our DFT code, r²SCAN DFPT Γ-point phonons, permittivity and Born charges with their ground state (76 atoms, 12 k-points, further k-points of its own for the field's response): 3.1 min on 16 vCPUs (AMD EPYC).", "pydefect, finite-size charge corrections, 16 runs: 2 to 4 s each on 4 vCPUs, summing to 42 s.", "Its runs, timed or not, include those on the perfect crystal, and the semilocal search for the defect's structures."]}}